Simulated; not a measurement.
{"formula": "GdTiO3Cl", "space_group": "C2/m", "property": "altermagnetism and spin splitting", "method": {"name": "r²SCAN", "program": "dft", "known_error": "Its classing of a given order agreed with a second analysis for all 137 antiferromagnets in our tests, so it is as sure as the calculated order and structure."}, "notes": ["These values belong to the calculated collinear order, which may well not be the real one, and another order would have others.", "The remaining notes are on the crystal's structure and ground state.", "In a wide-gap oxide of Ti, V, Nb, Ta, Mo or W, the gap in r²SCAN is typically 0 to 15% below the measured edge of absorption, by our tests.", "r²SCAN can choose the wrong magnetic order, or give one to a crystal that really has none."], "caution": "The crystal's structure or ground state is in some doubt; see the notes after the results.", "structure": {"cell": {"a": 9.748, "b": 3.916, "c": 10.017, "beta": 106.73}, "sites": [["Gd", "4i", 0.2207, 0, 0.2048], ["Ti", "4i", 0.3799, 0, 0.5671], ["O", "4i", 0.1678, 0, 0.4378], ["O", "4i", 0.35, 0, 0.7428], ["O", "4i", 0.4228, 0, 0.3781], ["Cl", "4i", 0.1121, 0, 0.9033]], "relaxed_in": "r²SCAN", "starting_structure": "a calculated one from the Materials Project"}, "values": {"is_altermagnet": false, "largest_spin_moment_within_a_sphere_μB": 6.82}, "ground_state": {"method": "r²SCAN", "program": "dft", "energy_above_hull_meV_per_atom": 0, "magnetic_order": "antiferromagnetic", "kind_of_order_is_decided_in_this_method": false}, "notes_on_the_results": {"notes": ["In the calculated order, spins are opposed in all of the Gd–Gd pairs at 3.92 Å and in half at 4.73 Å. The real crystal's pattern can be another.", "It isn't an altermagnet, since a translation takes one spin's atoms to the other's, which makes the two spins' bands the same at every k-point. None of the orders that were searched is one.", "The remaining notes are on the crystal's structure and ground state.", "The magnetic order is undecided, since the lowest states are too close to rank with confidence.", "The gap depends on the order: in r²SCAN and on the same k-points, another state, with a net moment of 7.0 μB per formula unit, has a gap that is 0.07 eV narrower."]}}